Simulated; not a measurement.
{"formula": "Ba5Pt2O9(O2)", "space_group": "C2/c", "property": "electric field gradients and quadrupole couplings", "method": {"name": "r²SCAN", "program": "dft", "known_error": "In our tests on 74 crystals, none a known magnet or with a U, 83 quadrupole couplings lay typically 10% from the measured ones, but small ones can be far off, and in four salts with nearly degenerate d orbitals Fe's Mössbauer splittings were mostly 1.6 to 3 times too large."}, "notes": ["The gradients are for atoms at rest. Vzz is the tensor's principal value of largest size. A coupling is the size of eQVzz/h, for the isotope's tabulated quadrupole moment Q (Stone, IAEA, INDC(NDS)-0833, 2021). A site's number counts its element's sites in the structure's order.", "Spin–orbit coupling is left out, which can move the gradients at and beside Pt. In our tests it moved some heavy elements' by next to nothing, and Bi's in Bi₂Se₃ by over half.", "The gradients are those of the magnetic state, whose order, uneven filling of the orbitals or slight distortion can give a site a gradient or an asymmetry that the structure's symmetry forbids. Where it makes a site's atoms differ, the largest is given. An NQR line leaves out the hyperfine field of that order, which would split it.", "The remaining notes are on the crystal's structure and ground state.", "r²SCAN can choose the wrong magnetic order, or give one to a crystal that really has none."], "caution": "Some of these results are doubtful; see the notes after them.", "structure": {"cell": {"a": 5.983, "b": 10.27, "c": 18.294, "beta": 90.39}, "sites": [["Ba", "4e", 0, 0.1676, 0.25], ["Ba", "8f", 0.0026, 0.5019, 0.1367], ["Ba", "8f", 0.0022, 0.1668, 0.4845], ["Pt", "8f", 0.0051, 0.1652, 0.6743], ["O", "4e", 0, 0.6867, 0.25], ["O", "8f", 0.0033, 0.0059, 0.6193], ["O", "8f", 0.1068, 0.4645, 0.4994], ["O", "8f", 0.223, 0.0942, 0.7527], ["O", "8f", 0.2241, 0.2431, 0.891], ["O", "8f", 0.2401, 0.2472, 0.6198]], "relaxed_in": "r²SCAN", "starting_structure": "a guess, made by putting other elements into another crystal's structure, and relaxing or resizing it with learned potentials"}, "values": {"sites": {"Ba1": {"Vzz_1e21_V_per_m2": -2.46, "asymmetry": 0.95, "isotope": "137Ba", "quadrupole_coupling_size_MHz": 14.0, "highest_NQR_line_MHz": 7.99}, "Ba2": {"Vzz_1e21_V_per_m2": -9.3, "asymmetry": 0.25, "isotope": "137Ba", "quadrupole_coupling_size_MHz": 53.1, "highest_NQR_line_MHz": 26.8}, "Ba3": {"Vzz_1e21_V_per_m2": -18.6, "asymmetry": 0.33, "isotope": "137Ba", "quadrupole_coupling_size_MHz": 106, "highest_NQR_line_MHz": 54.1}, "Pt": {"Vzz_1e21_V_per_m2": null}, "O1": {"Vzz_1e21_V_per_m2": -9.17, "asymmetry": 0.22, "Vzz_axis": "along a", "isotope": "17O", "quadrupole_coupling_size_MHz": 5.68, "highest_NQR_line_MHz": 1.69}, "O2": {"Vzz_1e21_V_per_m2": 12.0, "asymmetry": 0.65, "Vzz_axis": "towards a neighbouring Pt", "isotope": "17O", "quadrupole_coupling_size_MHz": 7.43, "highest_NQR_line_MHz": 2.08}, "O3": {"Vzz_1e21_V_per_m2": 29.0, "asymmetry": 0.04, "Vzz_axis": "towards a neighbouring O", "isotope": "17O", "quadrupole_coupling_size_MHz": 18.0, "highest_NQR_line_MHz": 5.39}, "O4": {"Vzz_1e21_V_per_m2": -9.06, "asymmetry": 0.23, "Vzz_axis": "at 87° to its shortest bond (to Pt)", "isotope": "17O", "quadrupole_coupling_size_MHz": 5.61, "highest_NQR_line_MHz": 1.67}, "O5": {"Vzz_1e21_V_per_m2": 13.8, "asymmetry": 0.18, "Vzz_axis": "towards a neighbouring Pt", "isotope": "17O", "quadrupole_coupling_size_MHz": 8.54, "highest_NQR_line_MHz": 2.55}, "O6": {"Vzz_1e21_V_per_m2": 11.5, "asymmetry": 0.78, "Vzz_axis": "towards a neighbouring Pt", "isotope": "17O", "quadrupole_coupling_size_MHz": 7.1, "highest_NQR_line_MHz": 1.95}}}, "ground_state": {"method": "r²SCAN", "program": "dft", "energy_above_hull_meV_per_atom": 3, "magnetic_order": "antiferromagnetic", "kind_of_order_is_decided_in_this_method": false}, "notes_on_the_results": {"notes": ["In 10²¹ V/m², Vzz comes out as −18.2 (asymmetry 0.65) at Pt. That isn't given as a value, since it's what is left of large parts that cancel, on which our codes have disagreed.", "By Löwdin's projections, O2's p orbital along the axis of Vzz holds 1.43 electrons, and the two across it 1.72 each on average; O3's p orbital along the axis of Vzz holds 1.05 electrons, and the two across it 1.79 each on average; O5's p orbital along the axis of Vzz holds 1.41 electrons, and the two across it 1.76 each on average. These counts move charge from anions to cations, so they compare only between sites with like neighbours, and to about 0.03 electron. In our tests such counts followed large changes of a gradient, but not always those of about 10%.", "Where the asymmetry is near 1, Vzz's sign and axis say little.", "The remaining notes are on the crystal's structure and ground state.", "The magnetic order is undecided, since the lowest states are too close to rank with confidence.", "The ground state's band edges weren't searched for again with spin–orbit coupling, so its gap with that may be too wide.", "In r²SCAN, a gap as narrow as this crystal's is often half the real one, or less.", "The moments vanish in a run with spin–orbit coupling, so the magnetic order that is given may exist only without it."]}, "run_times": {"this_property": ["r²SCAN single point with electric field gradients, 2 runs (72 atoms, spin-polarised): 6.2 min (48 k-points) and 12 min (96 k-points) on 16 vCPUs (AMD EPYC).", "r²SCAN single point (72 atoms, 96 k-points, spin-polarised): 15 min on 16 vCPUs (AMD EPYC).", "Together these used 8.9 vCPU-hours."]}}